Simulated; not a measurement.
{"formula": "WPdPt", "space_group": "Imm2", "property": "Bader charges", "method": {"name": "r²SCAN, with Bader's analysis of the density", "program": "our DFT code", "known_error": "In our tests on over 100 crystals, our DFT code's and VASP's mean charges of an element differed by 0.01 e in the median, and by about 0.3 e at most, in perchlorates, where our DFT code's match a calculation with all the electrons."}, "notes": ["A Bader charge is not an oxidation state: in a salt it's usually smaller, and in an alloy it also counts how the atoms share the space.", "Our own script averages the atoms' charges, and gives any maximum of the density on a bond between two like atoms of a non-metal or metalloid to those atoms.", "Electrons between the atoms, as in an electride, count as an atom's unless the density has a maximum there.", "The values leave out spin–orbit coupling."], "structure": {"cell": {"a": 2.769, "b": 3.939, "c": 8.244}, "sites": [["W", "2a", 0, 0, 0], ["Pd", "2a", 0, 0, 0.3341], ["Pt", "2a", 0, 0, 0.6623]], "relaxed_in": "r²SCAN", "starting_structure": "a calculated one from the Open Quantum Materials Database"}, "values": {"mean_charges_e": {"W": 1.06, "Pd": -0.34, "Pt": -0.72}, "mean_basin_volumes_Å3": {"W": 13.6, "Pd": 14.5, "Pt": 16.9}}, "ground_state": {"method": "r²SCAN", "program": "our DFT code", "energy_above_hull_meV_per_atom": 0, "magnetic_order": "none"}, "run_times": {"this_property": ["Our DFT code, r²SCAN single point with Bader charges (3 atoms, 4,608 k-points): 35 s on 4 vCPUs (AMD EPYC)."]}}